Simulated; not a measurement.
{"formula": "As2Te2O9", "space_group": "Cc", "property": "Pockels effect", "method": {"name": "r²SCAN perturbation theory for χ⁽²⁾, the Raman tensors, the Born charges and the vibrations at Γ, in a clamped cell at 0 K and at low optical frequency", "program": "The DFT code, with our own scripts for combining those by Veithen, Gonze and Ghosez's formula", "known_error": "In our tests on ten bulk crystals with gaps over 1.5 eV in r²SCAN, a main entry was typically 16% from the measured one and 0.6 to 1.3 times it, but three or four times off against films of AlN and GaN, and other entries were rougher."}, "notes": ["r is in Voigt's notation, with x along a, y along b and z normal to both. Symmetry gives the entries that aren't listed, and all change sign in the inverted crystal.", "Each largest value is over all polarisations of the light and directions of the field. The field's sense, which isn't given, is the one that makes r positive, and its parts' signs follow that.", "A field E changes the refractive index n by −n³rE/2.", "The electrons' and the ions' parts are given for the six largest entries only.", "The values leave out spin–orbit coupling.", "The remaining notes are on the crystal's structure and ground state.", "The gap in r²SCAN is typically 20 to 30% too narrow, by our tests."], "structure": {"cell": {"a": 5.562, "b": 14.016, "c": 9.927, "beta": 104.42}, "sites": [["As", "4a", 0, 0.0935, 0], ["As", "4a", 0.0626, 0.1878, 0.586], ["Te", "4a", 0.0276, 0.4645, 0.0559], ["Te", "4a", 0.2635, 0.2079, 0.2923], ["O", "4a", 0.0128, 0.1951, 0.4107], ["O", "4a", 0.0156, 0.2067, 0.9474], ["O", "4a", 0.0345, 0.294, 0.6602], ["O", "4a", 0.0881, 0.0924, 0.1769], ["O", "4a", 0.1932, 0.02, 0.9412], ["O", "4a", 0.2073, 0.4481, 0.4397], ["O", "4a", 0.3555, 0.1456, 0.6459], ["O", "4a", 0.3607, 0.3893, 0.1312], ["O", "4a", 0.483, 0.1121, 0.391]], "relaxed_in": "r²SCAN", "starting_structure": "a guess, made by putting other elements into another crystal's structure, and relaxing or resizing it with learned potentials"}, "values": {"largest_r_pm_per_V": 5.33, "largest_n3r_pm_per_V": 39.4, "largest_n3r_over_the_permittivity_along_the_field_pm_per_V": 2.51, "of_the_largest_r": {"light_polarised": "at θ = 8° from z and φ = 180° from x", "field": "at θ = 21° from z and φ = 180° from x", "electrons_part_pm_per_V": 1.06, "ions_part_pm_per_V": 4.28, "clamped_permittivity_along_the_field": 17.7, "vibrations_that_give_most": [{"frequency_cm-1": 171, "part_pm_per_V": 1.15, "kinetic_energy": "44% on Te, 41% on O and 15% on As"}]}, "of_the_largest_n3r_over_the_permittivity": {"light_polarised": "at θ = 17° from z and φ = 180° from x", "field": "at θ = 4° from z and φ = 0° from x", "refractive_index": 1.961, "r_pm_per_V": 4.83, "electrons_part_pm_per_V": 0.97, "ions_part_pm_per_V": 3.86, "clamped_permittivity_along_the_field": 14.5, "vibrations_that_give_most": [{"frequency_cm-1": 171, "part_pm_per_V": 0.82, "kinetic_energy": "44% on Te, 41% on O and 15% on As"}]}, "r_pm_per_V": {"r33": 4.84, "r31": -2.03, "r62": -1.16, "r23": -0.87, "r53": -0.85, "r21": -0.74, "r11": -0.72, "r13": 0.5, "r51": -0.49, "r42": -0.07}, "electrons_parts_pm_per_V": {"r33": 0.9, "r31": -0.35, "r62": -0.31, "r23": 0.32, "r53": -0.29, "r21": -0.35}, "ions_parts_pm_per_V": {"r33": 3.95, "r31": -1.68, "r62": -0.85, "r23": -1.19, "r53": -0.57, "r21": -0.39}, "refractive_indices_for_light_polarised": {"at θ = 15° from z and φ = 0° from x": 1.919, "along b": 1.975, "at θ = 75° from z and φ = 180° from x": 2.076}}, "ground_state": {"method": "r²SCAN", "program": "dft", "energy_above_hull_meV_per_atom": 9, "magnetic_order": "none"}, "notes_on_the_results": {"notes": ["The electrons' response keeps r²SCAN's own gap, which is about 3.6 eV on its k-mesh, though a mesh can miss the band edges. The cell is clamped, as above its acoustic resonances, so the part that a piezoelectric strain adds is left out.", "The product n³r is largest for about the same light and field as r."]}, "run_times": {"this_property": ["r²SCAN DFPT Raman tensors and χ⁽²⁾ with their ground state (26 atoms, 18 k-points, 32-point k-mesh for the density and further k-points of its own for the field's response): 6.2 min on 16 vCPUs (Intel Xeon).", "r²SCAN DFPT Γ-point phonons, permittivity and Born charges with their ground state (26 atoms, 30 k-points, further k-points of its own for the field's response): 1.7 min on 16 vCPUs (Intel Xeon).", "Together these used 2.1 vCPU-hours."]}}